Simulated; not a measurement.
{"formula": "C30H36S4", "space_group": "P-1", "property": "effective masses", "method": {"name": "r²SCAN+rVV10 without spin–orbit coupling or phonons, as the bare bands' conductivity masses, averaged over each edge's carriers at 300 K", "program": "The DFT code and BoltzTraP2 26.3.1", "known_error": "We have no test on crystals of molecules or on bands as narrow as its electrons', whose masses depend strongly on the functional, and whose real carriers often hop as small polarons."}, "notes": ["A carrier's mass is the harmonic mean over directions.", "The distance to the next band is the least at one k-point, among the states within 0.1 eV of the edge.", "Values are capped at 50 mₑ. A heavier mass is only rough, and the interpolation's noise can make it far too light.", "Coordinates of k are in the reciprocal axes of the conventional cell."], "caution": "Some of these results are doubtful; see the notes after them.", "structure": {"cell": {"a": 8.942, "b": 8.96, "c": 9.298, "alpha": 81.76, "beta": 72.51, "gamma": 64.97}, "sites": [["C", "2i", 0.0045, 0.0223, 0.261], ["C", "2i", 0.0186, 0.1258, 0.7663], ["C", "2i", 0.0331, 0.7083, 0.7151], ["C", "2i", 0.0937, 0.8135, 0.7561], ["C", "2i", 0.1133, 0.21, 0.334], ["C", "2i", 0.1594, 0.0859, 0.8434], ["C", "2i", 0.176, 0.4549, 0.3421], ["C", "2i", 0.1906, 0.2365, 0.8587], ["C", "2i", 0.2116, 0.2842, 0.3726], ["C", "2i", 0.2857, 0.5038, 0.3767], ["C", "2i", 0.3389, 0.1916, 0.9274], ["C", "2i", 0.3522, 0.2056, 0.4335], ["C", "2i", 0.3849, 0.3343, 0.938], ["C", "2i", 0.4234, 0.0384, 0.4835], ["C", "2i", 0.4678, 0.7213, 0.9894], ["H", "2i", 0.0476, 0.1889, 0.6579], ["H", "2i", 0.0951, 0.5754, 0.7219], ["H", "2i", 0.1027, 0.7858, 0.1658], ["H", "2i", 0.074, 0.3289, 0.9281], ["H", "2i", 0.0733, 0.537, 0.294], ["H", "2i", 0.1267, 0.0311, 0.9551], ["H", "2i", 0.2063, 0.7695, 0.7977], ["H", "2i", 0.2191, 0.2931, 0.7467], ["H", "2i", 0.2789, -0.0067, 0.7789], ["H", "2i", 0.2864, 0.6252, 0.3649], ["H", "2i", 0.2722, 0.4337, 1.0034], ["H", "2i", 0.3089, 0.1377, 0.0403], ["H", "2i", 0.3442, 0.9697, 0.4994], ["H", "2i", 0.3584, 0.8258, 0.0497], ["H", "2i", 0.4192, 0.3862, 0.8246], ["H", "2i", 0.4523, 0.0942, 0.8604], ["H", "2i", 0.4251, 0.624, 0.9885], ["H", "2i", 0.4945, 0.2376, 0.1271], ["S", "2i", 0.173, 0.999, 0.328], ["S", "2i", 0.4362, 0.3444, 0.4483]], "relaxed_in": "r²SCAN+rVV10", "starting_structure": "a measured one from the Crystallography Open Database"}, "values": {"electron_mass_mₑ": 10, "electron_masses_by_direction_mₑ": {"along b": 5.0, "at 16° from the normal to the bc plane": 11, "normal to the ab plane": "over 50"}, "electron_density_of_states_mass_mₑ": 12, "effective_density_of_conduction_states_at_300_K_per_cm3": 1.1e+21, "conduction_bottom_at": "near k = (0.33, 0.13, −0.08)", "distance_to_the_next_conduction_band_eV": 1.09, "hole_mass_mₑ": 1.8, "hole_masses_by_direction_mₑ": {"at 19° from the normal to the bc plane": 0.94, "at 12° from b": 1.7, "normal to the ab plane": 31}, "hole_density_of_states_mass_mₑ": 2.4, "effective_density_of_valence_states_at_300_K_per_cm3": 9.6e+19, "valence_top_at": "zone-boundary point k = (0.5, 0.5, 0.5)", "distance_to_the_next_valence_band_eV": 0.73}, "ground_state": {"method": "r²SCAN+rVV10", "program": "dft", "energy_above_hull_meV_per_atom": 114, "magnetic_order": "none"}, "notes_on_the_results": {"notes": ["Electrons, whose edge lies at a point near k = (0.33, 0.13, −0.08): 5.04 mₑ along b, 11.3 at 16° from the normal to the bc plane and 290 normal to the ab plane, with a harmonic mean of 10.3. Their density-of-states mass, with all bands and valleys, is 12.2 mₑ. At the edge's own wavevector, the next band lies 1.24 eV higher. Among the states within 0.1 eV of the edge, that vertical distance falls to about 1.09 eV.", "HSE06 puts the conduction bottom at zone-boundary point k = (0.5, 0, 0.5), so the electrons' masses may differ from these.", "The remaining notes are on the crystal's structure and ground state.", "Its volume ends 6% smaller than in the measured structure from which it began. The calculation leaves out thermal and zero-point expansion.", "In our tests on crystals of molecules, so narrow a gap in r²SCAN+rVV10 was typically 25 to 40% narrower than HSE06's, which may itself be too narrow."]}, "run_times": {"this_property": ["r²SCAN+rVV10 single point with band energies, 6 runs (70 atoms, 3×3×3 k-mesh): from 21 s (bands at 173 k-points) to 76 s (bands at 320 k-points) on 16 vCPUs, summing to 4.1 min.", "BoltzTraP2, band interpolation and Boltzmann transport (70 atoms, 2 bands, 484 irreducible k-points): 9 s on 4 vCPUs (AMD EPYC).", "Together these used 66 vCPU-minutes."]}}